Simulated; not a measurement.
{"formula": "VB2", "space_group": "P6/mmm", "property": "surface energy and work function", "of": {"face": "(0 0 0 1)", "terminations": ["V, with 2 B at 1.51 Å beneath it as cut", "2 B, with V at 1.51 Å beneath it as cut"]}, "method": {"name": "r²SCAN on a slab", "program": "dft", "known_error": "In our r²SCAN tests, work functions were 0.2 eV too low on average and up to 0.7 (37 faces of 16 crystals), and five elements' mean surface energies within 21% of measurement; compounds' are untested."}, "notes": ["The surface stress is rough: in our test on one face of a metal, it went from 0.8 to 1.9 N/m with the mesh and the thickness.", "The cut breaks 77.7 V–B (2.29 Å) and 13.0 V–V (3.01 Å) bonds per nm², for the two new faces together.", "The slab's two sides differ, so its energy and stress are their means, and any pair of numbers is in the order of the terminations.", "The slab is bare and stoichiometric. A learned potential (PET-OMat) chose its cut and starting positions, from which r²SCAN relaxed it, with its middle held. A reconstruction may have been missed, and no other thickness was tried."], "structure": {"cell": {"a": 2.986, "c": 3.013}, "sites": [["V", "1a", 0, 0, 0], ["B", "2d", "1/3", "2/3", 0.5]], "relaxed_in": "r²SCAN", "starting_structure": "a measured one from the Crystallography Open Database", "slab": {"atoms": 15, "thickness_A": 15.1, "surface_cell": {"a": 2.99, "b": 2.99, "gamma": 120.0}}}, "values": {"mean_surface_energy_J_per_m2": 3.49, "work_function_eV": [4.57, 6.52], "mean_tensile_surface_stress_averaged_over_directions_N_per_m": 2.7, "outer_atoms_move_out_from_slab_middle_A": [{"V": -0.14}, {"B": 0.01}]}, "measured": ["Measured on VB2 (P6/mmm): work function 3.95 eV (thermionic emission).", "Measured on VB2 (P6/mmm): work function 3.88 eV (probably effective work function, thermionic emission).", "Measured on VB2 (P6/mmm): work function 3.88 eV.", "Measured on VB2 (P6/mmm): work function 4.03 eV (298 K).", "Measured on VB2 (P6/mmm): work function 3.98 eV (extrapolated to 0 K from linear high-temperature dependence)."], "ground_state": {"method": "r²SCAN", "program": "dft", "energy_above_hull_meV_per_atom": 0, "magnetic_order": "none"}, "run_times": {"this_property": ["The learned potential PET-OMat, screening and relaxations of candidate slabs, 3 runs (at most 112 atoms): from 22 s (1 face) to 84 s (12 faces) on 16 vCPUs, summing to 2.2 min.", "r²SCAN relaxation in a fixed cell, 3 runs (cell with vacuum): from 18 s (15 atoms, 169 k-points, 5 steps) to 50 s (36 atoms, 78 k-points, 4 steps) on 16 vCPUs, summing to 1.9 min.", "r²SCAN single point, 2 runs (cell with vacuum): 15 s (24 atoms, 361 k-points) and 20 s (36 atoms, 171 k-points) on 16 vCPUs (AMD EPYC).", "r²SCAN single point, 4 runs: from 3 s (3 atoms, 7,942 k-points) to 26 s (3 atoms, 12,274 k-points) on 4 vCPUs (AMD EPYC), summing to 58 s.", "Together these used 79 vCPU-minutes.", "These runs were for 3 cuts of its faces together."]}}